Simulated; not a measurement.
{"material": "amorphous Mg₂₈In₂₆Sn₂₃Zn₂₃ oxide", "family": "amorphous oxide semiconductors", "design": {"base": "Sn", "second": "Zn", "second_percent": 23, "third": "Mg", "third_percent": 28, "fourth": "In", "fourth_percent": 26}, "nominal_atomic_percent": {"In": 11.02, "Mg": 11.86, "O": 57.63, "Sn": 9.75, "Zn": 9.75}, "method": "One cell of this glass, which learned potentials quenched from the melt and DFT then relaxed. One cell's values scatter about the glass's. Springs kept the hot anions from pairing. So fast a quench leaves more disorder than a real glass has, and the composition may really crystallise or unmix. VASP then calculated the cells in r²SCAN+rVV10 at one k-point, without spin. A cell counts as relaxed if no force is over 0.15 eV/Å. A learned potential proposes how the ions follow a strain or a field, and directions in which it slides are pinned. That can leave one cell's modulus a fifth too high. The moduli are Voigt's averages, an upper bound. Neighbours are counted within 1.32 times the cation's usual distance to its three nearest anions, and their means are over the cations. The mean bond length averages each kind of bond's median. The formation energy is from the elements' crystals and molecules, whose runs had their own cutoff and k-meshes, with no correction. The electrons' responses are plain r²SCAN's. ε∞ is from our DFT code, by perturbation theory on a 3×3×3 mesh, with the cells as VASP had relaxed them. The ions' part of κ is VASP's, with Born charges from a finite field at one k-point. The spectrum is VASP's, of independent electrons on a 3×3×3 mesh, with the empty bands raised by HSE06's shift. Tauc's line is fitted where α is 30,000 to 200,000 per cm, and no gap is given where it ends well below the cells' lowest transitions. The index is at 633 nm, from our DFT code's ε∞, with that spectrum's dispersion.", "check_against_measurements": {"summary": "Against measurements on dense films and bulk glasses of oxides and oxynitrides, this method's mean error, and its root-mean-square error in a change, were: density 1% low and 5% (45 cases); Young's modulus 18% low and 21% (29 cases); index 1% high and 3% (34 cases); dielectric constant κ 3% low and 37% (76 cases); Tauc gap 13% low and 23% (31 cases, and 1 with no value). Over amorphous materials of all sorts, they were 1% high and 2% for 50 bond lengths, and 1% high and 13% for 53 coordination numbers. No formation energy or thermal conductivity was compared. Those cases had ε∞ from VASP's finite field at one k-point, so the index and κ with our DFT code's ε∞ haven't been compared with measurements.", "properties": {"density": {"bar": "met", "least_change_taken_as_resolved": "12%"}, "Young's modulus": {"bar": "missed, with an error in a change of 21% (23% among films), against a bar of 11% and 64% for predicting no change", "least_change_taken_as_resolved": "26%"}, "refractive index": {"bar": "missed, with an error in a change of 4.1% among films, against a bar of 3.5% and 19% for predicting no change", "least_change_taken_as_resolved": "7%"}, "dielectric constant κ": {"bar": "missed, with an error in a change of 37% (45% among films), against a bar of 15% and 90% for predicting no change", "least_change_taken_as_resolved": "57%"}, "mean bond length": {"bar": "missed, with an error in a change of 2.7% among films, against a bar of 2% and 22% for predicting no change", "least_change_taken_as_resolved": "4%"}, "mean coordination number": {"bar": "missed, with an error in a change of 13% (15% among films), against a bar of 10% and 69% for predicting no change", "least_change_taken_as_resolved": "17%"}}}, "atoms_in_the_cell": {"In": 12, "Mg": 12, "O": 60, "Sn": 10, "Zn": 10}, "density_g_per_cm3": 5.775, "youngs_modulus_gpa": 111.988, "mean_coordination": 5.136, "mean_bond_length_angstrom": 2.067, "formation_energy_ev_per_atom": -1.977, "static_dielectric_constant": 14.799, "refractive_index": 2.062, "bulk_modulus_gpa": 109.0, "shear_modulus_gpa": 42.14, "electronic_dielectric_constant": 4.043, "hse06_gap_between_levels_at_gamma_ev": 2.412, "failures": [], "structure_from_the_learned_potential": {"cubic_cell_side_angstrom": 10.891, "positions_angstrom": {"In": [[9.849, 0.083, 9.635], [3.496, 9.621, 8.681], [7.737, 0.48, 3.93], [0.168, 3.423, 4.378], [4.755, 10.63, 2.58], [2.135, 1.094, 3.98], [9.977, 2.474, 1.344], [10.648, 9.028, 3.66], [0.129, 8.369, 8.084], [0.27, 0.66, 6.77], [8.92, 5.747, 5.692], [1.78, 5.969, 10.329]], "Mg": [[4.961, 4.86, 9.545], [6.694, 5.619, 1.121], [9.99, 6.219, 2.404], [1.09, 4.909, 7.365], [10.288, 8.493, 0.543], [2.064, 7.994, 2.481], [5.745, 2.589, 1.797], [1.393, 6.584, 5.068], [3.657, 4.382, 5.159], [1.688, 10.469, 0.45], [4.846, 1.411, 10.014], [8.358, 9.406, 6.436]], "O": [[2.665, 6.77, 1.11], [6.032, 6.525, 8.396], [4.709, 2.963, 6.229], [10.844, 4.283, 8.877], [7.954, 3.886, 5.4], [0.789, 9.384, 1.835], [0.41, 1.426, 10.736], [9.27, 1.71, 8.488], [3.452, 7.501, 9.396], [0.921, 10.529, 4.839], [3.951, 3.351, 1.976], [3.429, 9.796, 10.696], [2.789, 7.993, 4.338], [4.09, 5.581, 3.641], [9.288, 7.063, 8.658], [5.683, 5.673, 5.73], [1.317, 3.954, 0.444], [0.826, 2.159, 2.611], [7.497, 3.614, 8.025], [1.522, 2.235, 7.652], [6.051, 8.756, 10.58], [10.876, 5.116, 5.707], [8.893, 3.748, 10.842], [1.881, 10.207, 7.459], [5.55, 0.773, 0.884], [5.888, 3.186, 10.351], [6.733, 0.674, 9.434], [6.694, 4.166, 2.412], [2.607, 5.555, 6.279], [2.953, 1.863, 10.345], [10.132, 1.976, 5.6], [4.963, 5.929, 0.284], [8.765, 9.572, 4.494], [9.845, 10.07, 7.539], [0.523, 7.062, 3.398], [6.968, 9.94, 2.373], [8.761, 1.884, 2.96], [8.553, 1.069, 0.283], [2.877, 4.494, 9.092], [10.004, 4.254, 2.747], [3.719, 10.869, 4.911], [8.569, 9.306, 10.357], [7.158, 0.707, 6.034], [1.167, 6.636, 8.437], [4.056, 8.739, 2.165], [4.411, 0.602, 8.129], [0.414, 9.467, 9.965], [7.858, 6.292, 10.668], [5.794, 1.344, 3.518], [6.032, 8.471, 4.743], [6.823, 9.092, 7.76], [0.75, 8.16, 6.063], [2.852, 0.595, 2.062], [6.197, 7.017, 2.425], [8.048, 7.434, 6.322], [4.023, 8.423, 6.903], [2.193, 2.967, 4.848], [9.219, 8.18, 2.159], [8.363, 6.272, 3.76], [10.695, 6.456, 0.351]], "Sn": [[7.579, 8.138, 3.324], [1.37, 2.924, 9.539], [2.482, 9.33, 5.721], [2.386, 2.449, 1.315], [7.421, 7.772, 9.34], [7.73, 2.502, 9.679], [9.551, 5.456, 9.927], [7.097, 10.467, 0.336], [5.995, 7.504, 6.568], [4.284, 7.915, 0.308]], "Zn": [[6.114, 5.416, 3.799], [5.255, 1.311, 5.36], [6.268, 0.085, 7.674], [3.126, 6.676, 7.689], [3.376, 2.03, 7.267], [4.576, 7.525, 3.704], [8.224, 3.691, 3.46], [3.816, 5.26, 1.797], [6.306, 4.091, 6.641], [8.566, 2.407, 6.7]]}}, "structure_relaxed_by_dft": {"cubic_cell_side_angstrom": 10.873, "positions_angstrom": {"In": [[9.838, 0.075, 9.617], [3.495, 9.609, 8.659], [7.736, 0.485, 3.927], [0.16, 3.412, 4.369], [4.747, 10.609, 2.582], [2.134, 1.092, 3.973], [9.962, 2.47, 1.34], [10.632, 9.007, 3.67], [0.128, 8.345, 8.072], [0.266, 0.656, 6.758], [8.899, 5.743, 5.696], [1.768, 5.949, 10.31]], "Mg": [[4.95, 4.844, 9.531], [6.676, 5.616, 1.118], [9.968, 6.204, 2.394], [1.08, 4.893, 7.34], [10.273, 8.475, 0.544], [2.055, 7.975, 2.473], [5.741, 2.579, 1.794], [1.394, 6.568, 5.053], [3.643, 4.369, 5.15], [1.693, 10.45, 0.458], [4.838, 1.398, 10.001], [8.337, 9.407, 6.431]], "O": [[2.654, 6.765, 1.098], [6.019, 6.511, 8.381], [4.705, 2.965, 6.217], [10.834, 4.27, 8.863], [7.943, 3.877, 5.391], [0.784, 9.369, 1.836], [0.415, 1.418, 10.717], [9.256, 1.703, 8.471], [3.448, 7.504, 9.372], [0.922, 10.515, 4.834], [3.949, 3.341, 1.976], [3.436, 9.796, 10.675], [2.771, 7.989, 4.325], [4.051, 5.575, 3.641], [9.261, 7.035, 8.616], [5.682, 5.668, 5.717], [1.324, 3.95, 0.44], [0.821, 2.152, 2.607], [7.507, 3.639, 8.021], [1.509, 2.233, 7.631], [6.047, 8.741, 10.568], [10.853, 5.103, 5.689], [8.884, 3.736, 10.82], [1.877, 10.198, 7.452], [5.543, 0.77, 0.89], [5.88, 3.179, 10.339], [6.722, 0.672, 9.431], [6.674, 4.163, 2.406], [2.599, 5.542, 6.265], [2.954, 1.857, 10.327], [10.106, 1.956, 5.576], [4.952, 5.921, 0.279], [8.749, 9.558, 4.493], [9.828, 10.052, 7.533], [0.522, 7.04, 3.389], [6.959, 9.92, 2.374], [8.75, 1.887, 2.95], [8.552, 1.058, 0.291], [2.893, 4.48, 9.068], [9.995, 4.249, 2.728], [3.72, 10.857, 4.905], [8.563, 9.28, 10.337], [7.157, 0.702, 6.032], [1.165, 6.612, 8.421], [4.04, 8.725, 2.16], [4.406, 0.616, 8.109], [0.423, 9.442, 9.95], [7.841, 6.278, 10.648], [5.796, 1.343, 3.515], [6.012, 8.471, 4.73], [6.8, 9.079, 7.753], [0.746, 8.141, 6.053], [2.845, 0.584, 2.058], [6.182, 7.0, 2.428], [8.024, 7.44, 6.299], [4.02, 8.413, 6.883], [2.186, 2.965, 4.853], [9.204, 8.162, 2.156], [8.356, 6.258, 3.757], [10.668, 6.443, 0.34]], "Sn": [[7.566, 8.122, 3.325], [1.375, 2.913, 9.519], [2.478, 9.319, 5.713], [2.383, 2.44, 1.314], [7.406, 7.759, 9.322], [7.718, 2.499, 9.662], [9.526, 5.44, 9.894], [7.094, 10.444, 0.348], [5.971, 7.499, 6.556], [4.277, 7.907, 0.305]], "Zn": [[6.086, 5.404, 3.796], [5.246, 1.306, 5.356], [6.259, 0.093, 7.667], [3.124, 6.65, 7.686], [3.364, 2.038, 7.247], [4.557, 7.517, 3.697], [8.209, 3.701, 3.45], [3.8, 5.251, 1.791], [6.307, 4.084, 6.628], [8.553, 2.404, 6.69]]}}, "run_times": ["r²SCAN response to a field in our DFT code, 4 runs (99 to 104 atoms): 27 to 32 s each on one H100."]}